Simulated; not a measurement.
{"formula": "SrScAu2Ga2", "space_group": "P-3m1", "property": "Bader charges", "method": {"name": "r²SCAN, with Bader's analysis of the density", "program": "our DFT code", "known_error": "In our tests on over 100 crystals, our DFT code's and VASP's mean charges of an element differed by 0.01 e in the median, and by about 0.3 e at most, in perchlorates, where our DFT code's match a calculation with all the electrons."}, "notes": ["A Bader charge is not an oxidation state: in a salt it's usually smaller, and in an alloy it also counts how the atoms share the space.", "Our own script averages the atoms' charges, and gives any maximum of the density on a bond between two like atoms of a non-metal or metalloid to those atoms.", "Electrons between the atoms, as in an electride, count as an atom's unless the density has a maximum there.", "The values leave out spin–orbit coupling."], "values": {"mean_charges_e": {"Sr": 1.44, "Sc": 1.62, "Au": -1.48, "Ga": -0.05}, "mean_basin_volumes_Å3": {"Sr": 20.1, "Sc": 11.1, "Au": 29.6, "Ga": 19.7}}, "structure": {"cell": {"a": 4.494, "c": 7.421}, "sites": [["Sr", "1a", 0, 0, 0], ["Sc", "1b", 0, 0, 0.5], ["Au", "2d", "1/3", "2/3", 0.3091], ["Ga", "2d", "1/3", "2/3", 0.6944]], "relaxed_in": "r²SCAN", "starting_structure": "a calculated one from the Alexandria database"}, "ground_state": {"method": "r²SCAN", "program": "our DFT code", "energy_above_hull_meV_per_atom": 0, "magnetic_order": "none"}, "run_times": {"this_property": ["Our DFT code, r²SCAN single point with Bader charges (6 atoms, 847 k-points): 14 s on 4 vCPUs (AMD EPYC)."]}}